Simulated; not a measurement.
{"formula": "AgScO2", "space_group": "P6_3/mmc", "property": "relaxed structure and formation energy", "method": {"name": "r²SCAN", "program": "dft", "known_error": "On oxides and halides in our tests, it missed measured formation enthalpies by 0.07 eV per atom and volumes by 1% on average. Its competing phases and elements may have used any of our builds. Put on one zero, their energies agreed within 0.13 meV per atom in nine of ten, but about one magnetic run in fifty ended in another state."}, "notes": ["A learned potential took the relaxation's first steps, and DFT finished it. No distortion of lower symmetry was looked for, except any that an order of spins or orbitals brings, so the crystal may be unstable against one.", "The hull is built from a list of measured and predicted phases of these elements, in the same method. Most of those were relaxed by a learned potential and then loosely by DFT, which in a few left the potential's cell as it was.", "In our tests the cohesive energies of 22 transition metals missed by 0.4 eV per atom on average, and a compound carries its elements' errors in proportion.", "The formation energy is relative to fcc Ag, hcp Sc (ferromagnetic in r²SCAN, unlike the real metal; the moments lower that metal by about 40 meV per Sc atom) and O₂ molecules.", "r²SCAN puts Cu's and Ag's filled d levels too high, so such a compound's gap is typically 0.8 to 1.5 eV too narrow, and can close."], "caution": "Some of these results are doubtful; see the notes after them.", "structure": {"cell": {"a": 3.204, "c": 12.401}, "sites": [["Ag", "2c", "1/3", "2/3", 0.25], ["Sc", "2a", 0, 0, 0], ["O", "4f", "1/3", "2/3", 0.0826]], "relaxed_in": "r²SCAN", "before_relaxation": {"source": "a calculated one from the Materials Project", "space_group": "P6_3/mmc", "cell": {"a": 3.211, "c": 12.409}, "sites": [["Ag", "2c", "1/3", "2/3", 0.25], ["Sc", "2a", 0, 0, 0], ["O", "4f", "1/3", "2/3", 0.0829]]}}, "values": {"formation_energy_eV_per_atom": -2.498, "energy_above_hull_meV_per_atom": 0, "cohesive_energy_eV_per_atom": 5.64, "band_gap_eV": 2.56, "gap_is_direct": false, "least_direct_gap_eV": 3.1, "density_g_per_cm3": 5.57, "volume_Å3_per_atom": 13.78, "magnetic_order": "none", "dimensions_of_bonding": 3, "is_polar": false, "nearest_neighbours_Å": {"Ag–O": 2.08, "Sc–O": 2.11}, "neighbours": {"Ag": "2 O at 2.08 Å (180° apart)", "Sc": "6 O at 2.11 Å [ScO₆ octahedron, angles 82 to 98°]", "O": "1 Ag at 2.08 Å and 3 Sc at 2.11 Å"}, "shortest_distances_of_other_pairs_Å": {"Ag–Ag": 3.2, "Sc–Sc": 3.2, "Ag–Sc": 3.61}, "lowest_mixture_of_other_formulas": [{"formula": "Sc2O3", "space_group": "Ia-3", "share_of_atoms": 0.625, "formation_energy_eV_per_atom": -3.857, "structure_is_from": "the Materials Project"}, {"formula": "Ag2O", "space_group": "Pn-3m", "share_of_atoms": 0.375, "formation_energy_eV_per_atom": -0.148, "structure_is_from": "the Materials Project"}], "energy_above_that_mixture_meV_per_atom": -32}, "measured": ["Measured on AgScO2 (R-3m): optical gap 3.8 eV (powder, diffuse reflectance)."], "notes_on_the_results": {"notes": ["Through its 6 O, Sc shares edges with 6 Sc. That count leaves out Ag.", "Another structure of this formula, one from the Materials Project in space group R-3m, is level with the crystal, and has nearly the same volume.", "The relaxed crystal is itself among the listed phases, one from the Materials Project, and the Materials Project or the COD lists a sample in its space group.", "No moments survive from a start with parallel spins.", "The band gap is indirect, from M to Γ. The least direct gap lies at Γ."]}, "run_times": {"relaxation_and_ground_state": ["The learned potential PET-MAD, first guess at the structure, which DFT may not use (8 atoms): 11 s on 4 vCPUs (AMD EPYC).", "r²SCAN single point, 2 runs (8 atoms): 7 s (432 k-points) and 8 s (98 k-points, spin-polarised) on 4 vCPUs (AMD EPYC).", "r²SCAN relaxation (8 atoms, 98 k-points, 5 steps): 9 s on 4 vCPUs (AMD EPYC).", "r²SCAN single point with band energies, 2 runs (8 atoms, 98 k-points): 6 s (bands at 78 k-points) and 8 s (bands at 16 k-points) on 4 vCPUs (AMD EPYC).", "Together these used 3.3 vCPU-minutes."]}}